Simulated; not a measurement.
{"property": "core-level binding energies and their shifts (XPS)", "surface": "Mo(110), with half a layer of O in threefold hollows (2×1)", "species": "SiH2Cl2 (dichlorosilane), after a reaction on the surface. It is split into ClH2Si (bonded to the surface's O) and Cl (bonded to the surface's Mo). Within the adsorbate 1 Si–Cl bond opened.", "structure_from": "r²SCAN+rVV10 in our DFT code relaxed it, after a search with a learned potential. That search was for the whole adsorbate and met this product on the way, so other products may lie lower, and the barrier to it wasn't calculated. In that functional it lies at -1.93 eV from the clean slab and the free adsorbate.", "series": ["Core levels of the products of the adsorption of the chlorosilanes on Mo(110), with half a layer of O in threefold hollows (2×1), changing the number of Cl", "Core levels of the products of the adsorption of the disubstituted silanes, SiH2X2, on Mo(110), with half a layer of O in threefold hollows (2×1), changing the group X", "Core levels of the products of the adsorption of SiH2Cl2 on metals with adsorbed O, changing the metal, with its usual cover of O", "Core levels of the products of the adsorption of SiH2Cl2 on the metals, nitrides and oxides that meet in selective deposition, changing the surface"], "slab": "The slab was cut from the bulk crystal, with 4 atomic layers. The lowest 2 are held at the bulk's places. Here its cell has 64 Mo, 8 O, Si, 2 H and 2 Cl in all, on 1.12 nm², which makes 0.89 of the added species per nm². The pattern of O is borrowed from W(110).", "definition": "A binding energy is the energy that takes one electron out of that atom's core shell, with the other electrons relaxed and the nuclei held, as in the main line of an X-ray photoelectron spectrum (XPS). It counts from the Fermi level. For a shift from a gas, the clean face's work function is added. A shift is this line less the other, so that a positive one is a higher binding energy. Its initial-state part is the change in the depth of the shell's Kohn–Sham level without a hole, and its final-state part is the rest, which is negative where the hole is better screened. Satellites, multiplets and vibrations are left out.", "method": "Plane-wave PAW DFT in VASP 6.6.1, in r²SCAN, RPBE and PBEsol, all on that one structure, with a cutoff of 450 eV, real-space projectors, Gaussian smearing of 0.15 eV, a Γ-centred 3×3 mesh, and the Coulomb kernel cut off across the vacuum. The PAW files are Mo_sv, O, Si_GW, H and Cl_GW. Each energy is the difference of two self-consistent total energies, with and without the hole (ΔSCF). The hole is spherical and has no spin, and the rest of the core is frozen. The runs have no spin. The electron goes to the Fermi level. Our own classical correction, for a charge and its mirror image with the calculated dipole, takes out the repulsion of the hole's periodic images. Charges are Bader's, from critic2, and count the hole's own. They're only a rough guide to a shift, since a hole makes its atom's basin swell, and the border between two atoms of one element moves easily. So a species' gain of Bader electrons overstates what the hole draws from the slab, most of all where its atom is bonded to the surface. A bond here is a distance within about 0.4 Å of the sum of two covalent radii. For H that is 0.3 Å, so a line's fragment may be named without an H that bridges to the surface.", "scale": "The calculation gives only differences, so each functional is made to match one measured line of each element, which no shift depends on: Si 2p3/2 at 107.1 eV in SiH4 gas (our estimate from the 107.3 eV that Ozaki et al., 2016 give for Si 2p, which we take for the doublet's centre); Cl 2p3/2 at 207.39 eV in HCl gas (as given by Beach, 1985); Mo 3d5/2 at 227.9 eV from the Fermi level in molybdenum (as given by the X-Ray Data Booklet); O 1s at 539.9 eV in H2O gas (as given by Ozaki et al., 2016).", "known_errors": "Our lab check was on faces of metals, clean and with atoms or small molecules. r²SCAN missed 19 measured shifts of the substrate's own top atoms by 0.07 eV on average, or 20% of their mean size (RPBE by 0.06 eV and PBEsol by 0.06 eV), and by 0.1 at most, and had the right sign in 15 of the 15 of 0.2 eV or more. It missed 34 binding energies by 0.20 eV on average, or 0.05% (RPBE by 0.26 eV and PBEsol by 0.27 eV), and by 0.7 at most. In a change of those from one species or surface to another it missed by 0.29 eV, or 23% of the changes' mean size. That met our own marks. It had no case like this one, with such a species on this sort of substrate, so these values' errors may be larger. On the molecules by which we chose the PAW files, r²SCAN's shifts differed on average from those of all-electron PySCF, whose whole core relaxes, by 0.18 eV for Si (7%; 6 molecules; 0.11 eV in the final-state part alone), 0.09 eV for Cl (3%; 7 molecules; 0.03 eV in the final-state part alone), 0.17 eV for Mo (3%; 4 molecules; 0.04 eV in the final-state part alone) and 0.03 eV for O (2%; 8 molecules; 0.05 eV in the final-state part alone). In tests on Al, Cu or Ru, a line moved by 0.02 eV on average and 0.07 at most with the holes twice as far apart, at the same coverage (6 holes, in PBEsol); by 0.01 eV on average and 0.02 at most with a finer k-mesh (6 holes, in PBEsol); by 0.04 eV on average and 0.14 at most with a cutoff of 600 eV and exact projectors (6 holes, in r²SCAN). At the top of a tall species the holes' distance moved one by 0.11 eV. No thicker slab of a metal was tested. No shift of a surface species from a free molecule was checked against measurements, and such a one also has the error of the face's vacuum level. The lines are for this coverage, and include the field of the species in the other cells. In three PBEsol tests outside metals, a quarter of the coverage moved a line by 0.14 to 0.37 eV, or 14 to 27% of the species' change to the vacuum level. A line also depends on its structure: bonds 0.02 Å shorter moved one molecule's Hf 4f by 0.22 eV.", "substrate": {"about": "Its own lines are of a hole in a supercell of 64 atoms of the bulk crystal, at the slab's calculated lattice. The scales' crystals have lattices of their own, so even a pure metal's line can differ a little from the one that sets its scale.", "binding_energy_eV": {"Mo 3d5/2": {"r²SCAN": 227.9, "RPBE": 227.9, "PBEsol": 227.9}}, "clean_face's_work_function_eV": {"r²SCAN": 5.09, "RPBE": 4.9, "PBEsol": 5.16}, "work_function_with_the_species_in_r²SCAN_eV": 4.71}, "lines": [{"line": "Si 2p3/2", "atom": "Si1", "which_is": "Si in ClH2Si, bonded to 2 H and Cl, and to O of the surface", "atoms_like_it_with_itself": 1, "bond_lengths_ang": {"H": [1.47, 1.47], "Cl": [2.05], "surface O": [1.66]}, "height_over_the_clean_face's_outermost_heavy_atom_ang": 1.9, "binding_energy_eV": {"r²SCAN": 102.2, "RPBE": 102.12, "PBEsol": 102.03}, "shifts": [{"from": "free SiH2Cl2's Si bonded to 2 H and 2 Cl", "eV": {"r²SCAN": -1.55, "RPBE": -1.67, "PBEsol": -1.56}, "initial-state_part_in_r²SCAN_eV": 0.44, "final-state_part_in_r²SCAN_eV": -1.99}], "in_r²SCAN": {"bader_charge_without_and_with_the_hole_e": [2.83, 2.21], "species'_gain_of_bader_electrons_with_the_hole": 0.57, "correction_for_the_hole's_images_already_included_eV": -0.07}}, {"line": "Cl 2p3/2", "atom": "Cl2", "which_is": "Cl, bonded to 3 Mo of the surface", "atoms_like_it_with_itself": 1, "bond_lengths_ang": {"surface Mo": [2.48, 2.55, 2.68]}, "height_over_the_clean_face's_outermost_heavy_atom_ang": 0.9, "binding_energy_eV": {"r²SCAN": 199.08, "RPBE": 199.12, "PBEsol": 199.17}, "shifts": [{"from": "free SiH2Cl2's Cl bonded to Si", "eV": {"r²SCAN": -2.28, "RPBE": -2.36, "PBEsol": -2.13}, "initial-state_part_in_r²SCAN_eV": 1.02, "final-state_part_in_r²SCAN_eV": -3.3}], "in_r²SCAN": {"bader_charge_without_and_with_the_hole_e": [-0.57, -0.05], "species'_gain_of_bader_electrons_with_the_hole": 0.49, "correction_for_the_hole's_images_already_included_eV": -0.01}}, {"line": "Cl 2p3/2", "atom": "Cl3", "which_is": "Cl in ClH2Si, bonded to Si", "atoms_like_it_with_itself": 1, "bond_lengths_ang": {"Si": [2.05]}, "height_over_the_clean_face's_outermost_heavy_atom_ang": 2.2, "binding_energy_eV": {"r²SCAN": 200.05, "RPBE": 200.07, "PBEsol": 199.98}, "shifts": [{"from": "free SiH2Cl2's Cl bonded to Si", "eV": {"r²SCAN": -1.31, "RPBE": -1.41, "PBEsol": -1.32}, "initial-state_part_in_r²SCAN_eV": 0.66, "final-state_part_in_r²SCAN_eV": -1.97}], "in_r²SCAN": {"bader_charge_without_and_with_the_hole_e": [-0.76, -0.03], "species'_gain_of_bader_electrons_with_the_hole": 0.3, "correction_for_the_hole's_images_already_included_eV": -0.13}}, {"line": "Mo 3d5/2", "atom": "Mo4", "which_is": "surface Mo bonded to O and 10 Mo, and to Cl of the species", "atoms_like_it_with_itself": 2, "bond_lengths_ang": {"O": [2.07], "Mo": "2.61 to 3.23", "species Cl": [2.68]}, "height_over_the_clean_face's_outermost_heavy_atom_ang": -1.1, "binding_energy_eV": {"r²SCAN": 228.1, "RPBE": 228.06, "PBEsol": 228.06}, "shifts": [{"from": "the substrate's own line", "eV": {"r²SCAN": 0.21, "RPBE": 0.16, "PBEsol": 0.16}, "initial-state_part_in_r²SCAN_eV": 0.35, "final-state_part_in_r²SCAN_eV": -0.14}], "in_r²SCAN": {"bader_charge_without_and_with_the_hole_e": [0.48, 0.04], "range_of_the_like_atoms'_initial-state_shifts_from_this_one_eV": [0.0, 0.06], "correction_for_the_hole's_images_already_included_eV": 0.0}}, {"line": "O 1s", "atom": "O5", "which_is": "surface O bonded to 3 Mo, and to Si of the species", "atoms_like_it_with_itself": 1, "bond_lengths_ang": {"Mo": [2.14, 2.22, 2.25], "species Si": [1.66]}, "height_over_the_clean_face's_outermost_heavy_atom_ang": 0.3, "binding_energy_eV": {"r²SCAN": 531.82, "RPBE": 531.79, "PBEsol": 531.99}, "in_r²SCAN": {"bader_charge_without_and_with_the_hole_e": [-1.45, -0.92], "correction_for_the_hole's_images_already_included_eV": -0.02}}, {"line": "Mo 3d5/2", "atom": "Mo6", "which_is": "surface Mo bonded to 2 O and 10 Mo, and to Cl of the species", "atoms_like_it_with_itself": 1, "bond_lengths_ang": {"O": [2.04, 2.22], "Mo": "2.68 to 3.17", "species Cl": [2.55]}, "height_over_the_clean_face's_outermost_heavy_atom_ang": -1.1, "binding_energy_eV": {"r²SCAN": 228.31, "RPBE": 228.26, "PBEsol": 228.27}, "shifts": [{"from": "the substrate's own line", "eV": {"r²SCAN": 0.41, "RPBE": 0.37, "PBEsol": 0.38}, "initial-state_part_in_r²SCAN_eV": 0.55, "final-state_part_in_r²SCAN_eV": -0.14}], "in_r²SCAN": {"bader_charge_without_and_with_the_hole_e": [0.61, 0.18], "correction_for_the_hole's_images_already_included_eV": 0.0}}], "agreement_of_the_functionals": {"shifts_whose_sign_they_agree_on": 5, "shifts_whose_sign_they_disagree_on": 0, "their_mean_span": "0.11 eV, or 9% of the shifts' mean size"}, "clean_face's_top_atoms'_binding_energies_in_r²SCAN_eV": ["O bonded to 3 Mo, 0.0 Å deep: 530.12", "Mo bonded to 2 O and 10 Mo, 1.1 Å deep: 228.29", "Mo bonded to O and 10 Mo, 1.2 Å deep: 228.05", "Mo bonded to 14 Mo, 3.4 Å deep: 228.01"], "structure": {"about": "In Å, with z along the outward normal. The atoms with lines are numbered, and the rest of the species and the slab's nearest atoms follow.", "cell_ang": [[10.891, 0.0, 0.0], [-3.63, 10.268, 0.0], [0.0, 0.0, 21.0]], "atoms": ["Si1 0.00 0.00 0.00", "Cl2 2.04 2.74 -1.05", "Cl3 -1.57 -1.28 0.30", "Mo4 2.28 4.51 -3.04", "O5 0.17 0.15 -1.65", "Mo6 0.61 1.87 -2.98", "H 1.23 -0.58 0.57", "H -0.37 1.30 0.57", "O -0.86 2.79 -1.90", "O 3.79 5.34 -1.90", "Mo 1.54 -0.74 -3.02", "Mo -1.34 -0.61 -3.14", "Mo 3.29 1.86 -3.01", "Mo -0.33 4.41 -3.04", "Mo 1.42 7.02 -3.09", "O 1.00 -2.36 -1.90", "Mo 1.52 3.15 -5.26", "Mo 3.34 5.71 -5.24", "Mo -0.30 0.56 -5.25", "Mo -2.20 1.92 -3.12", "O 4.78 2.75 -1.90", "Mo 5.18 4.38 -3.04", "Mo 0.60 5.71 -5.29", "Mo 4.27 6.93 -3.03", "Mo -1.19 3.14 -5.24", "Mo 2.40 0.59 -5.27", "Mo 4.23 3.14 -5.21", "O 2.81 7.88 -1.92"]}, "run_times": ["the ground state of a slab in VASP, in PBEsol and then RPBE and then r²SCAN (77 atoms): 2,283 s on 16 vCPUs (AMD EPYC).", "a core hole of a slab in VASP, in PBEsol and then RPBE and then r²SCAN, 6 runs (77 atoms): 2,452 to 6,171 s each on 16 vCPUs (AMD EPYC)."]}